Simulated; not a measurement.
{"formula": "InAlSe3", "space_group": "C2/m", "property": "relaxed structure and formation energy", "method": {"name": "r²SCAN+rVV10", "program": "dft", "known_error": "On layered crystals in our tests, it missed measured formation enthalpies by 0.08 eV per atom and volumes by 1.9% on average. Its competing phases and elements may have used any of our builds. Put on one zero, their energies agreed within 0.13 meV per atom in nine of ten, but about one magnetic run in fifty ended in another state."}, "notes": ["The hull is built from a list of measured and predicted phases of these elements, in the same method. Most of those were relaxed by a learned potential and then loosely by DFT, which in a few left the potential's cell as it was.", "A label such as Se1 counts that element's sites, in the structure's order.", "The formation energy is relative to fcc In, fcc Al and trigonal Se.", "The gap in r²SCAN+rVV10 is typically 20 to 30% too narrow, by our tests."], "structure": {"cell": {"a": 13.246, "b": 3.855, "c": 10.425, "beta": 94.45}, "sites": [["In", "4i", 0.155, 0, 0.3842], ["Al", "4i", 0.4202, 0, 0.2009], ["Se", "4i", 0.1427, 0, 0.9043], ["Se", "4i", 0.3576, 0, 0.4224], ["Se", "4i", 0.3964, 0, 0.7794]], "relaxed_in": "r²SCAN+rVV10", "before_relaxation": {"source": "a calculated one from the Alexandria database", "space_group": "C2/m", "cell": {"a": 13.573, "b": 3.895, "c": 11.135, "beta": 94.26}, "sites": [["In", "4i", 0.1561, 0, 0.39], ["Al", "4i", 0.4206, 0, 0.218], ["Se", "4i", 0.1403, 0, 0.8829], ["Se", "4i", 0.3557, 0, 0.4261], ["Se", "4i", 0.3983, 0, 0.7643]]}}, "values": {"formation_energy_eV_per_atom": -0.759, "energy_above_hull_meV_per_atom": 88, "cohesive_energy_eV_per_atom": 3.66, "band_gap_eV": 1.22, "gap_is_direct": false, "least_direct_gap_eV": 1.26, "density_g_per_cm3": 4.74, "volume_Å3_per_atom": 26.53, "magnetic_order": "none", "dimensions_of_bonding": 2, "is_polar": false, "nearest_neighbours_Å": {"Al–Se": 2.34, "In–Se": 2.63}, "neighbours": {"In": "5 Se (2 at 2.63, 1 at 2.68 and 2 at 2.80 Å) [InSe₅ square pyramid]", "Al": "4 Se (2 at 2.34, 1 at 2.42 and 1 at 2.51 Å) [AlSe₄ tetrahedron]", "Se1": "2 Al at 2.34 Å (111° apart)", "Se2": "1 Al at 2.51 Å and 3 In (1 at 2.68 and 2 at 2.80 Å)", "Se3": "1 Al at 2.42 Å and 2 In at 2.63 Å"}, "shortest_distances_of_other_pairs_Å": {"In–In": 3.85, "Al–Al": 3.85}, "lowest_mixture_of_other_formulas": [{"formula": "Al2Se3", "space_group": "Pnma", "share_of_atoms": 0.5, "formation_energy_eV_per_atom": -0.996, "structure_is_by_analogy": true}, {"formula": "In2Se3", "space_group": "I4_1/amd", "share_of_atoms": 0.5, "formation_energy_eV_per_atom": -0.674, "structure_is_by_analogy": true}], "energy_above_that_mixture_meV_per_atom": 76}, "notes_on_the_results": {"notes": ["DFT reaches this structure both by itself and after a learned potential has taken the relaxation's first steps. No distortion of lower symmetry was looked for, except any that an order of spins or orbitals brings, so the crystal may be unstable against one.", "Through its 5 Se, In shares edges with 4 In, and corners with 5 Al. Through its 4 Se, Al shares corners with 5 In and 2 Al (Al–Se–Al 111°).", "The strongest bonds, judged by their lengths, form layers, and the shortest contact between those is Se–Se at 3.86 Å.", "The crystal lies 88 meV per atom above another structure of this formula, one from the Materials Project in space group P6_1. That structure has a formation energy of −0.847 eV per atom and 26.7 Å³ per atom, and is listed with 30 atoms in its primitive cell. On its own mesh of k-points, that structure's gap is 2.2 eV in r²SCAN+rVV10.", "The Al₂Se₃ in the mixture lies 5 meV per atom below a measured form, which is in space group Cc (COD 2310488).", "No moments survive from a start with parallel spins.", "The band gap is indirect, from a point near k = (0.1, 0.25, 0.21) to Γ. The least direct gap lies at Γ. Here k is in the reciprocal axes of the conventional cell."]}, "run_times": {"relaxation_and_ground_state": ["The learned potential PET-MAD, first guess at the structure, which DFT may not use (10 atoms): 12 s on 4 vCPUs (Intel Xeon).", "r²SCAN+rVV10 single point, 2 runs (10 atoms, 40 k-points, spin-polarised): 14 to 17 s each on 4 vCPUs (AMD EPYC).", "r²SCAN+rVV10 relaxation, 2 runs (10 atoms): 9 s (160 k-points, 2 steps) and 13 s (40 k-points, 9 steps) on 16 vCPUs (AMD EPYC).", "r²SCAN+rVV10 relaxation, 2 runs (10 atoms, 24 k-points): 8 s (2 steps) and 16 s (7 steps) on 4 vCPUs (AMD EPYC).", "r²SCAN+rVV10 single point with band energies (10 atoms, 40 k-points, bands at 99 k-points): 8 s on 16 vCPUs (AMD EPYC).", "r²SCAN+rVV10 single point with band energies, 3 runs (10 atoms, 40 k-points): from 11 s to 13 s (both of those: bands at 15 k-points) on 4 vCPUs, summing to 36 s.", "Together these used 15 vCPU-minutes."]}}